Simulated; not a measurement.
{"formula": "AgInP2O7", "space_group": "P2_1/c", "property": "band gap", "method": {"name": "HSE06, without phonons or spin–orbit coupling, but for the values that name the coupling", "program": "dft"}, "values": {"band_gap_eV": 4.49, "gap_type": "direct", "valence_top_at": "Γ", "conduction_bottom_at": "Γ", "least_direct_gap_eV": 4.49, "band_gap_with_spin_orbit_eV": 4.43}, "structure": {"cell": {"a": 7.504, "b": 8.302, "c": 9.859, "beta": 111.93}, "sites": [["Ag", "4e", 0.2021, 0.0293, 0.1895], ["In", "4e", 0.2453, 0.0041, 0.7461], ["P", "4e", 0.1769, 0.7114, 0.9484], ["P", "4e", 0.4216, 0.2476, 0.0376], ["O", "4e", 0.0439, 0.5889, 0.8465], ["O", "4e", 0.1347, 0.6145, 0.3939], ["O", "4e", 0.1941, 0.7032, 0.1065], ["O", "4e", 0.3251, 0.2156, 0.8751], ["O", "4e", 0.309, 0.1334, 0.5877], ["O", "4e", 0.3785, 0.6627, 0.9368], ["O", "4e", 0.471, 0.0936, 0.1305]], "relaxed_in": "r²SCAN", "starting_structure": "a measured one from the Crystallography Open Database"}, "ground_state": {"method": "r²SCAN", "program": "dft", "energy_above_hull_meV_per_atom": 0, "band_gap_eV": 3.13, "magnetic_order": "none"}, "notes_on_the_results": {"notes": ["The gap with spin–orbit coupling is HSE06's, less the 0.06 eV that the coupling takes from the gap in r²SCAN on this structure."], "on_the_method": {"known_error": "In our tests on crystals other than halides to which it gave 4 to 6 eV, HSE06 missed 14 measured band gaps by 0.4 eV on average, nearly always too narrow, and 28 edges of absorption by as much, either way."}}, "run_times": {"this_property": ["HSE06 single point with band energies (44 atoms, 12 k-points, bands at 6 k-points): 61 s on 16 vCPUs (AMD EPYC).", "r²SCAN+SOC single point with band energies (44 atoms, 20 k-points, with a search for the band edges over many further k-points): 52 s on 16 vCPUs (AMD EPYC).", "Together these used 30 vCPU-minutes.", "Of these, the runs added for a study of the band edges with spin–orbit coupling (methods run: r²SCAN+SOC) used 14 vCPU-minutes.", "A calculation may also rest on runs that weren't added for it."]}}